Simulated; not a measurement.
{"formula": "Y8IrAg2", "space_group": "C2/m", "property": "magnetic moments under pressure", "method": {"name": "r²SCAN, from cells of slightly less and more volume with the shape and atoms relaxed, at 0 K", "program": "dft", "known_error": "In our tests of r²SCAN on three strongly magnetic metals, the net moment's fall with pressure was within 12% of the measured one in two of them, but three times too small in YFe₂, and in 29 crystals whose d ln m/d ln V was 1 or more, another meta-GGA found no magnetic order in half, and typically differed by a factor of two in the rest."}, "notes": ["The values leave out spin–orbit coupling."], "caution": "The crystal's structure or ground state is in some doubt; see the notes after the results.", "values": {"log_moment_slope_with_log_volume": 1.22, "hydrostatic_bulk_modulus_GPa": 57.6}, "structure": {"cell": {"a": 17.582, "b": 5.224, "c": 6.825, "beta": 107.49}, "sites": [["Y", "4i", 0.0889, 0, 0.4308], ["Y", "4i", 0.1608, 0, 0.9712], ["Y", "4i", 0.2995, 0, 0.6849], ["Y", "4i", 0.471, 0, 0.2061], ["Ir", "2a", 0, 0, 0], ["Ag", "4i", 0.3163, 0, 0.2799]], "relaxed_in": "r²SCAN", "starting_structure": "a calculated one from the Alexandria database"}, "ground_state": {"method": "r²SCAN", "program": "dft", "energy_above_hull_meV_per_atom": 35, "magnetic_order": "ferromagnetic", "kind_of_order_is_decided_in_this_method": false}, "notes_on_the_results": {"notes": ["With 2% less and more volume (steps of 0.02 in ln V), and the shape and atoms relaxed, in the same magnetic order, the pressure changes by +1.20 and −1.10 GPa, which is a bulk modulus of 57.6 GPa. Each 1% of volume changes a by 0.34%, b by 0.33% and c by 0.26%, and the angles too.", "The integral of the spin density's size, which is 0.13 μB per atom, changes by −2.59% when squeezed and by +2.28% when stretched, so d ln m/d ln V is 1.22. The net moment changes by −0.026 and +0.022 μB per formula unit.", "The remaining notes are on the crystal's structure and ground state.", "The magnetic order is undecided, since a rougher run with opposed spins, which are slight within the atomic spheres, ended near or below parallel spins and wasn't followed up. DFT often gives a metal weak moments that the real one lacks, so this one's may not be real."]}, "run_times": {"this_property": ["r²SCAN relaxation in a fixed cell, 9 runs (11 atoms, 320 k-points, spin-polarised): from 84 s (2 steps) to 3.7 min (3 steps) on 16 vCPUs (Intel Xeon), summing to 21 min."]}}